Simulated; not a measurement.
{"formula": "Sr2AlGeAs", "space_group": "P2_1/m", "property": "band gap under pressure", "method": {"name": "r²SCAN+rVV10, from cells of slightly less and more volume with the shape and atoms relaxed, at 0 K", "program": "dft", "known_error": "In our tests of r²SCAN on nine mostly stiff crystals without moments, the gap's dE/d ln V was on average 1.0 eV from the measured one and its dE/dP 7 meV per GPa, though a soft crystal's error per GPa can be many times that."}, "caution": "Some of these results are doubtful; see the notes after them.", "structure": {"cell": {"a": 7.631, "b": 4.271, "c": 9.416, "beta": 107.11}, "sites": [["Sr", "2e", 0.1755, 0.25, 0.4042], ["Sr", "2e", 0.2329, 0.25, 0.9604], ["Al", "2e", 0.5024, 0.25, 0.7288], ["Ge", "2e", 0.6838, 0.25, 0.3039], ["As", "2e", 0.8252, 0.25, 0.8242]], "relaxed_in": "r²SCAN+rVV10", "starting_structure": "a calculated one from the Alexandria database"}, "values": {"gap_slope_with_pressure_meV_per_GPa": -25.0, "gap_slope_with_log_volume_eV": 0.89, "least_direct_gap_slope_with_log_volume_eV": 1.37, "hydrostatic_bulk_modulus_GPa": 35.6}, "ground_state": {"method": "r²SCAN+rVV10", "program": "dft", "energy_above_hull_meV_per_atom": 81, "band_gap_eV": 0.33, "magnetic_order": "none"}, "notes_on_the_results": {"notes": ["With 1% less and more volume (steps of 0.01 in ln V), and the shape and atoms relaxed, the pressure changes by +0.36 and −0.35 GPa, which is a bulk modulus of 35.6 GPa. Each 1% of volume changes a by 0.37%, b by 0.19% and c by 0.50%, and the angles too.", "The r²SCAN+rVV10 gap changes by −9 meV when squeezed and by +9 meV when stretched, so dE/d ln V is 0.89 eV and dE/dP is −25.0 meV per GPa.", "The least direct gap changes by −16 meV when squeezed and by +12 meV when stretched, so its dE/d ln V is 1.37 eV and its dE/dP is −38.6 meV per GPa.", "A slope of under 1 eV in the volume is within the method's error, so even its sign is unsure.", "The remaining notes are on the crystal's structure and ground state.", "In r²SCAN+rVV10, a gap as narrow as this crystal's is often half the real one, or less."]}, "run_times": {"this_property": ["r²SCAN+rVV10 relaxation in a fixed cell, 9 runs (10 atoms, 140 k-points): from 6 s (1 step) to 29 s (4 steps) on 16 vCPUs, summing to 2.2 min.", "r²SCAN+rVV10 single point with band energies, 3 runs (10 atoms, 80 k-points, bands at 51 k-points): 8 to 10 s each on 16 vCPUs (Intel Xeon), summing to 26 s.", "Together these used 42 vCPU-minutes."]}}